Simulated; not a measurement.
{"formula": "Li3Bi", "space_group": "Fm-3m", "property": "lattice thermal conductivity", "of": {"temperature_K": 300}, "method": {"name": "the phonons' Boltzmann equation with three-phonon, four-phonon and isotope scattering, and wave-like tunnelling between branches, on forces from r²SCAN", "program": "The DFT code, phono3py 4.13 and FourPhonon 1.3, with our own scripts for the force constants", "known_error": "In our tests near 300 K, some in PBEsol, crystals that were too anharmonic for this method or had imaginary modes came out at 0.3 to 4 times the measured value."}, "notes": ["An element's sites are numbered in the order in which the structure lists them.", "Wavevectors q are in the reciprocal axes of the conventional cell.", "The vibrations are calculated without spin–orbit coupling, which can shift them with such heavy atoms.", "The remaining notes are on the crystal's structure and ground state.", "A real form can lie above another if it is made at high pressure or temperature. DFT can also misrank two forms, as r²SCAN puts rutile above anatase, and hcp Co above bcc.", "Without spin–orbit coupling, the gap in r²SCAN of a compound of Pb, Bi or Po can be far wider than the real one, as it is in PbTe and Bi₂Te₃.", "With spin–orbit coupling a gap in r²SCAN is usually too narrow, so it needn't be nearer the real one than the gap without."], "caution": "Some of these results are doubtful; see the notes after them.", "structure": {"cell": {"a": 6.701}, "sites": [["Li", "4a", 0, 0, 0], ["Li", "8c", 0.25, 0.25, 0.25], ["Bi", "4b", 0.5, 0.5, 0.5]], "relaxed_in": "r²SCAN", "starting_structure": "a calculated one from the Materials Project"}, "values": {"conductivity_W_per_m_K": null}, "ground_state": {"method": "r²SCAN", "program": "dft", "energy_above_hull_meV_per_atom": 7, "magnetic_order": "none"}, "notes_on_the_results": {"notes": ["The conductivity isn't settled, since at 300 K the calculated widths of its phonons are on average 11.8% of their frequencies, and we trust this perturbation theory only up to 8%. Without four-phonon scattering, whose calculated rates are unsure once they are so high, the mean width would be 5.7%. The fitted force constants give no imaginary phonon.", "The solution itself came to 1.73 W/(m K), as a mean over directions. That and the figures below may be far off, and count as no values. In our tests, crystals that were too anharmonic mostly came out at 0.4 to 0.9 times their measured conductivities, but CuI at 4 times. The force constants were fitted to the forces in 72 randomly displaced supercells, with Born charges found by perturbation theory with r²SCAN.", "The heat capacity is 1.98 MJ/(m³ K). In displacements as large as classical thermal motion's, the cubic forces are 24% of the harmonic ones. The strongest bonds set that figure, which says little of a loosely held atom. Over all the modes, most of which carry little heat, the phonons' widths are on average 11.8% of their frequencies, and would be 5.7% without four-phonon scattering. Four-phonon collisions make 34% of the scattering of those that carry the heat.", "Half of the heat is carried by phonons below 36 cm⁻¹, and nine tenths below 76, in a spectrum that reaches 399 and whose widest gap runs from 234 to 283. Half is carried by free paths of over 17 nm, in modes that hold 0.72% of the heat capacity. Half is carried by phonons that are faster than 2.4 km/s, and half by those that live longer than 7.5 ps. These medians follow whichever modes still carry the heat, so more scattering can raise them.", "By frequency, in steps of 50 cm⁻¹ from zero, the shares of the heat are 73, 18, 1, 2, 1 and 1%, with 5% above 300. By branch, counted from the lowest at each wavevector, the first 6 carry 32, 26, 33, 0, 1 and 3%, and the other 6 together 6%.", "These are the 8 modes with the largest shares of the heat on this mesh of 3,375 wavevectors, each with its number of equivalent wavevectors, its frequency, speed and lifetime, and their joint share: branch 3 at q = (1/15, 1/15, 1/15), ×8, 24 cm⁻¹, 3.9 km/s, 33 ps, 9.0%; branch 1 at q = (1/5, 1/15, 1/15), ×24, 21 cm⁻¹, 2.4 km/s, 18 ps, 3.8%; branch 3 at q = (2/15, 0, 0), ×6, 19 cm⁻¹, 2.7 km/s, 40 ps, 3.7%; branch 2 at q = (1/5, 1/15, 1/15), ×24, 28 cm⁻¹, 2.5 km/s, 16 ps, 3.6%; branch 2 at q = (2/15, 0, 0), ×6, 19 cm⁻¹, 2.7 km/s, 38 ps, 3.5%; branch 1 at q = (2/15, 0, 0), ×6, 19 cm⁻¹, 2.7 km/s, 38 ps, 3.5%; branch 3 at q = (1/5, 1/15, 1/15), ×24, 39 cm⁻¹, 3.3 km/s, 8.2 ps, 3.5%; branch 2 at q = (2/15, 2/15, 0), ×12, 26 cm⁻¹, 2.6 km/s, 21 ps, 3.0%. The modes nearest Γ also stand for the longer waves that the mesh misses, so their shares, and those of the lowest frequencies, depend on the mesh. The four-phonon rates are sampled at random, so the lifetime and share of a mode that is scattered mostly that way can be far off.", "It would be 77% higher without four-phonon scattering, the same with one isotope of each element, and 1% lower by relaxation times, which treat every collision as resisting the flow. The rise without four-phonon scattering is more than those collisions' share suggests, partly since it rests on modes with little other scattering, which are sampled coarsely. Tunnelling between modes gives 23% of it, or 0.39 W/(m K), which is left out of the shares of the heat above. Our own correction for the longest sound waves, which phono3py's mesh samples poorly, gives 10% of the conductivity. In grains of 100 nm, whose walls scatter every phonon, it is 1.40 W/(m K), or 81% as much. Of the heat in those grains, tunnelling aside, half is carried below 39 cm⁻¹ and nine tenths below 172, and the lowest three branches carry 88%. Tunnelling isn't calculated again for the mean values without four-phonon scattering, with one isotope of each element and in grains, but is held at 0.39 W/(m K).", "By the fitted force constants, the lowest optical mode at Γ is 151 cm⁻¹, with 93% of its kinetic energy on Li (76% on Li1 and 17% on Li2); and the lowest mode of the waves that double the cell, at X, is 38 cm⁻¹, moving the atoms mostly across the wavevector, with 83% of its kinetic energy on Bi and 17% on Li (11% on Li1). Under 40 cm⁻¹ the fit can be off by tens of cm⁻¹, and can hide a weak instability.", "At 300 K its phonons are strongly damped. Heat then also shifts their frequencies, which is left out, and can change the value by a third or more.", "A separate calculation of its harmonic spectrum, by frozen waves, found no imaginary mode at its own wavevectors.", "The remaining notes are on the crystal's structure and ground state.", "The crystal lies 7 meV per atom above another structure of this formula, one from the Materials Project in space group P6_3/mmc."]}, "run_times": {"this_property": ["Drawing of randomly displaced supercells: 1 s on 4 vCPUs (AMD EPYC).", "r²SCAN single point, 68 runs: from 5 s (16 atoms, 16 k-points) to 18 s (28 atoms, 16 k-points) on 4 vCPUs (AMD EPYC), summing to 13 min.", "r²SCAN single point, 8 runs (32 atoms): from 6 s (16 k-points) to 13 s (36 k-points) on 16 vCPUs (AMD EPYC), summing to 71 s.", "r²SCAN DFPT permittivity and Born charges with their ground state (4 atoms, 6×6×6 k-mesh, 8×8×8 k-mesh for the density and further k-points of its own for the field's response): 15 s on 4 vCPUs (AMD EPYC).", "phono3py and FourPhonon, phonon Boltzmann transport with three-phonon scattering and randomly sampled four-phonon processes, after a fit of force constants to given forces (4 atoms, 3,375 three-phonon q-points): 93 s on 16 vCPUs (AMD EPYC).", "Together these used 97 vCPU-minutes."]}}